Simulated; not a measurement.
{"formula": "Sc6NiGe2", "space_group": "P-62m", "property": "optical response and colour of a metal", "method": {"name": "r²SCAN", "program": "dft", "known_error": "In our tests on 21 metals, its reflectance near 633 nm missed the measured one by 4 percentage points in the median, but by 19 to 28 in copper, TiN and AuAl₂, and in an earlier test by 38 in VN."}, "notes": ["The spectrum is that of independent particles, without local fields or spin–orbit coupling. The free electrons' damping isn't calculated, but taken as 0.1 eV. The transitions between bands are smeared by 0.1 eV, and their lifetimes, which would smooth peaks and dips, are left out.", "A reflectance is a flat surface's at normal incidence, and the colour is that of its mirror reflection in daylight. They and ε are means over polarisations. The film is free-standing and has that mean ε, and the sunlight is AM1.5G. The sphere is far smaller than the wavelength, and a value for a range is a mean over photon energy. The dip is the lowest clear local minimum from 390 to 750 nm, and its place is only rough.", "These are the figures of the magnetic order that is given, and can change much with that order. The plasma energy and colour can be far off if the moments are false.", "The lowest plasmon is taken as the first energy at which ε₁ rises through zero with an ε₂ under 2, or under 5 if that zero is sharp. The strongest peak of energy loss can lie far higher. Over 8 eV ε₁ often grazes zero, so the plasmon can be many eV wide, and another zero could have counted. Its energy hasn't been tested against measurement.", "The remaining notes are on the crystal's structure and ground state.", "r²SCAN can give a metal moments that are too large, or that the real one lacks, and can choose the wrong order."], "values": {"unscreened_plasma_energy_of_free_electrons_eV": 2.32, "least_unscreened_plasma_energy_over_polarisations_eV": 1.34, "polarisation_of_plasmon_and_onset": "along c", "lowest_plasmon_eV": 14.84, "interband_onset_eV": null, "reflectance_percent": {"450 nm": 46, "550 nm": 44, "633 nm": 40, "650 nm": 43}, "permittivity_at_633_nm": {"ε1": 3.0, "ε2": 11}, "dip_in_reflectance": {"wavelength_nm": 610, "reflectance_percent": 38}, "interband_ε2": {"0.5 eV": 41, "0.75 eV": 26, "1 eV": 33, "1.25 eV": 23, "1.5 eV": 19, "2 eV": 11, "3 eV": 11, "5 eV": 8.4}, "colour_CIELAB": {"L*": 71, "a*": -4, "b*": -4, "C*": 6}, "sunlight_absorbed_by_an_opaque_piece_percent": 50, "daylight_through_a_10_nm_film_percent": 31, "width_of_hyperbolic_range_eV": 0.0, "absorption_of_a_small_sphere_in_water_um2_per_um3": {"400 to 700 nm": 16, "700 to 1350 nm": 6.8}, "mean_interband_ε2_from_800_to_2500_nm": 27}, "structure": {"cell": {"a": 7.433, "c": 3.782}, "sites": [["Sc", "3f", 0.4059, 0, 0], ["Sc", "3g", 0.7512, 0, 0.5], ["Ni", "1a", 0, 0, 0], ["Ge", "2d", "1/3", "2/3", 0.5]], "relaxed_in": "r²SCAN", "starting_structure": "a calculated one from the Open Quantum Materials Database"}, "ground_state": {"method": "r²SCAN", "program": "dft", "energy_above_hull_meV_per_atom": 43, "magnetic_order": "ferromagnetic"}, "notes_on_the_results": {"notes": ["The free electrons' plasma energy is 2.32 eV (1.3 across c and 3.5 along c). The plasmon is given for light polarised along c, where the crystal conducts best. That polarisation's ε₁ first rises through zero at 0.83 eV, but with an ε₂ of 25 that is too damped to count as a plasmon. The lowest zero that is sharp, or has little loss, is the plasmon at 14.84 eV.", "Up to 8 eV, the mean ε₂ of the transitions between bands has a local peak of 16 at 2.4 eV. For light polarised along c, the ε₂ of the transitions between bands is already over 1 at 0.3 eV, the lowest energy that is looked at, so no onset is given. A clear window, in which it stays under 1 just above the plasmon, is looked for only where the plasmon lies under 5 eV.", "At 633 nm, depending on the polarisation, it reflects 42% across c and 37% along c, a contrast of 6 points by the unrounded values.", "Between 0.5 and 5 eV, a small sphere of it in water absorbs with its most prominent peak at 1.95 eV, where its cross-section for each volume is 14 μm² per μm³ and ε is 3.4 + 9.8i for the polarisation that absorbs most. By 5 eV that cross-section has risen further, to 57. The sphere's plasmon needs ε₁ near −3.5 and a small ε₂.", "From 0.97 eV to 1.57 eV, ε₁ is negative for one polarisation and positive for another, and that is the widest of several such stretches. But to count as hyperbolic it has to be larger in size than ε₂ in both, and no such range is 0.05 eV wide. Within that stretch it comes nearest at 1.28 eV, where ε is 7.6 + 25i across c and −5.8 + 18i along c."]}, "run_times": {"this_property": ["r²SCAN single point with independent-particle optics (9 atoms, 637 k-points, 148 bands, k·p interpolation between the k-points, spin-polarised): 3.8 min on 4 vCPUs (AMD EPYC)."]}}